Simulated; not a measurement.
{"film": "amorphous In–Ga–Zn oxide (In:Ga:Zn = 10:1:1)", "defect": "one H in an oxygen vacancy", "method": "Plane-wave PAW DFT in VASP 6.6.1, with the potentials In_d, Ga_d_GW, Zn, O and H, at 450 eV, in a periodic amorphous cell of about 72 metal atoms, made self-consistent at the one k-point (¼, ¼, ¼). Each run begins with a rough one in PBEsol, which in a charged cell gives a BRMIX warning, as it starts from neutral atoms. Every run is a single point at a structure that r²SCAN relaxed in our DFT code, in a cell that a learned potential had quenched. A defect's structure is a minimum from a search about one site. It needn't be the lowest there, nor its charge the stable one. The cell has one defect for about 100 O, and a uniform background cancels any charge. Its O are matched to the perfect film's by the least movement, which also names any vacant site, and a distance from the defect is from the nearest of that site and its H. r²SCAN and LAK are meta-GGAs, and HSE06 is a screened hybrid. A quadrupole coupling, as NMR sees it, is C_Q = eQV_zz/h, where V_zz is the largest principal value in size of the electric field gradient at the nucleus, with the atoms at rest and no spin. η is that tensor's asymmetry, from 0 to 1, and near 1 the sign of C_Q means little. Q is 2.85783 for ²H, −25.58 for ¹⁷O, 772 for ¹¹⁵In, 107 for ⁷¹Ga and 122 for ⁶⁷Zn, in mb (Pyykkö, Mol. Phys. 116, 1328, 2018), the last good to 8%. The cores are frozen, so their polarisation is left out. The atoms described are any H, any hydroxyl's O, the nearest metal to any H on metal and, where electrons are trapped, the nearby metal or pair of metals whose spheres gain most s electrons in r²SCAN. Beside an H, those must also match the metals that hold the electrons in our DFT code. If that leaves no O or no metal, the most changed one is added, which is that within 4 Å whose 1s level the defect moves most, up or down. In, Ga and Zn count as bonded to O within 2.65, 2.35 and 2.5 Å, and to H within 2.45, 2.2 and 2.25, and H to O within 1.3.", "film's_making": "The film is modelled by 7 cubic, periodic and stoichiometric cells of 177 atoms, with no surface and no hydrogen of their own. A learned potential cooled each from a melt, at 30 K/ps from 1,900 to 700 K, at no pressure. Most compositions were cooled more slowly, but those like this one then tend to crystallise. 1 more of this film's cells was dropped for beginning to crystallise. r²SCAN relaxed the cells to zero pressure, though a cube keeps a shear stress of about 1 GPa, and aged them: it put a vacancy (neutral, and +2) or a proton at each O, or a hydride beside each metal atom, relaxed, undid that and relaxed again, and kept any form that was over 0.04 eV lower with no O–O or metal–metal bond. A wider search can still find lower ones. A sputtered or ALD film isn't made so, and its structure may differ.", "known_errors": "Against PySCF's r²SCAN with all electrons in 11 small molecules, the gradients at In, Ga and Zn were on average 10 to 12% too small with the usual potentials, and 2 to 4% with semicore ones, which free the next s and p shells. With either they were about 4% too small at O, and 3% too large at H. In four cells of amorphous InGaZnO₄, semicore potentials raised In's by 10%, Ga's by 9% and Zn's by 4%. No value here is corrected for that. In five defects' cells with the usual potentials, a cutoff of 600 eV or four k-points moved an element's in r²SCAN by under 1% on average. No larger cell was tried, and no second code has repeated a film.", "lab_check": "Against seven measured couplings of Zn, Ga and O in crystalline oxides and hydroxides, r²SCAN's median miss was 20%, which misses our bar of 15%, LAK's 20% and HSE06's 18%. r²SCAN's were 20 to 26% too small at three Ga, 43% at the one Zn, and up to 17% too large at three O. With semicore potentials, which we tried afterwards, its median miss was 18%. We found none at In or H, or in a film.", "series": "Quadrupole couplings: single H atoms in oxygen vacancies in amorphous In–Ga–Zn oxide (In:Ga:Zn = 10:1:1)", "cell": {"name": "cell 2, site 77", "atoms_with_no_defect": "In60 Ga6 Zn6 O105", "side_Å": 13.31, "film's_density_g/cm³": 6.57}, "charge": "+1", "hydrogen_is": "H on metal", "metals_about_the_vacant_site_in_the_perfect_film": "In2GaZn", "atoms_within_4_Å_of_the_defect_or_described_below,_by_their_numbers_in_this_cell,_xyz_in_Å": "the vacant site: 0.29 -0.04 0.42; H 176: 0.00 0.00 0.00; In 6: 1.11 0.20 -1.55; In 12: -0.64 2.00 0.47; Zn 69: 0.03 -1.35 2.12; O 82: 0.94 1.73 1.85; Ga 64: 2.35 0.54 1.44; O 168: 2.19 -1.34 1.40; O 112: 2.70 1.07 -0.30; O 106: 0.49 2.34 -1.38; O 109: -2.09 -1.79 -0.71; O 97: -0.64 0.34 -2.85; O 74: -1.88 -0.93 2.36; O 162: -2.47 1.40 1.13; O 156: 2.23 -1.59 -1.75; O 91: -0.32 -3.13 1.31; In 59: -3.31 -0.54 0.55; Ga 65: -1.22 -3.30 -0.29; O 80: 1.01 -0.97 3.81; In 51: -2.27 -0.97 -2.64; O 144: -3.43 0.45 -1.42; In 53: 3.53 -2.21 -0.20", "nuclei": [{"nucleus": "²H of atom 176", "is": "an H on metal", "neighbours_(and_how_many_O_each_metal_has)": "In at 1.92 Å (5 O), In at 2.15 Å (4 O); nearest O at 2.70 and 2.76 Å", "C_Q_MHz": {"r²SCAN": 0.029, "LAK": 0.03, "HSE06": 0.03}, "η": {"r²SCAN": 0.68, "LAK": 0.67, "HSE06": 0.69}}, {"nucleus": "¹⁷O of atom 168", "is": "the most changed O within 4 Å", "neighbours_(and_how_many_O_each_metal_has)": "Ga at 1.89 Å (4 O), In at 2.14 Å (5 O), In at 2.26 Å (5 O), Zn at 2.28 Å (4 O)", "from_the_defect_Å": 2.5, "in_the_perfect_film": "Ga at 1.92 Å (5 O), In at 2.05 Å (5 O), In at 2.13 Å (5 O)", "moved_from_there_Å": 0.31, "in_the_perfect_film_in_r²SCAN": {"C_Q_MHz": 4.91, "η": 0.43}, "C_Q_MHz": {"r²SCAN": -3.11, "LAK": -2.99, "HSE06": -3.22}, "η": {"r²SCAN": 0.53, "LAK": 0.46, "HSE06": 0.57}}, {"nucleus": "¹¹⁵In of atom 6", "is": "the nearest metal to an H on metal", "neighbours": "O at 2.13, 2.19, 2.20, 2.23 and 2.26 Å; H at 1.92 Å; nearest metal In at 3.22 Å", "from_the_defect_Å": 1.92, "in_the_perfect_film": "O at 2.13, 2.13, 2.18, 2.22, 2.23 and 2.29 Å; nearest metal Ga at 3.10 Å", "moved_from_there_Å": 0.06, "in_the_perfect_film_in_r²SCAN": {"C_Q_MHz": 151, "η": 0.31}, "C_Q_MHz": {"r²SCAN": 126, "LAK": 125, "HSE06": 134}, "η": {"r²SCAN": 0.67, "LAK": 0.67, "HSE06": 0.67}}], "other_atoms_within_4_Å": {"columns": "the atom (and its neighbours), its distance from the defect in Å, C_Q in MHz in the perfect film in r²SCAN, the same here in r²SCAN, LAK and HSE06, and η here in r²SCAN", "rows": ["In 12 (4 O and 1 H, was 5 O) 2.15 264 283 278 296 0.21", "Zn 69 (4 O) 2.16 -5.7 32.9 33.7 33.1 0.26", "O 82 (In2Ga) 2.36 3.33 4.33 4.03 4.56 0.59", "Ga 64 (4 O, was 5 O) 2.37 15.2 18.2 18.2 18.6 0.51", "O 112 (In3Ga) 2.75 -1.67 2.78 2.65 2.85 0.88", "O 106 (In4) 2.76 2.66 2.70 2.54 2.80 0.60", "O 109 (In2Ga) 2.84 5.47 5.41 4.96 5.68 0.32", "O 97 (In4) 2.95 1.96 1.96 1.84 1.99 0.22", "O 74 (In3Zn) 3.05 -1.30 -1.68 -1.67 -1.69 0.77", "O 162 (In3) 3.06 3.75 4.06 3.77 4.26 0.61", "O 156 (In4) 3.25 -2.63 -3.03 -2.87 -3.17 0.34", "O 91 (Ga2Zn) 3.27 4.25 4.38 4.07 4.56 0.26", "In 59 (6 O) 3.39 -140 -137 -135 -145 0.94", "Ga 65 (4 O) 3.53 -14.7 -15.7 -15.8 -16.4 0.82", "O 80 (In2GaZn) 3.58 2.77 2.97 2.77 3.13 0.30", "In 51 (5 O) 3.61 183 -178 -176 -188 0.98", "O 144 (In2Zn2) 3.74 2.85 2.82 2.71 2.95 0.57", "In 53 (5 O) 3.95 126 195 194 206 0.41"]}, "run_times": ["r²SCAN ground state, with core levels and field gradients, in VASP, 2 runs (177 atoms): 630 to 702 s each on 16 vCPUs (Intel Xeon).", "LAK ground state, with core levels and field gradients, in VASP (177 atoms): 999 s on 16 vCPUs (AMD EPYC).", "HSE06 ground state, with core levels and field gradients, in VASP (177 atoms): 4,157 s on 16 vCPUs (AMD EPYC)."]}